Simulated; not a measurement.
{"formula": "AlBr3·6H2O", "space_group": "R-3c", "property": "electric field gradients and quadrupole couplings", "method": {"name": "r²SCAN+rVV10", "program": "dft", "known_error": "In our tests on 74 crystals, 83 quadrupole couplings of various elements lay typically 10% from the measured ones, and within 25% four times in five, though small ones can be far off."}, "notes": ["The gradients are for atoms at rest. Vzz is the tensor's principal value of largest size. A coupling is the size of eQVzz/h, for the isotope's tabulated quadrupole moment Q (Stone, IAEA, INDC(NDS)-0833, 2021). A site's number counts its element's sites in the structure's order.", "Our tests had no ²H. Where water or a CH₃, NH₃ or NH₄ group turns, a measured coupling is an average, and can be far smaller.", "The remaining notes are on the crystal's structure and ground state.", "In a crystal of molecules, the gap in r²SCAN+rVV10 was typically 35 to 45% narrower than by G₀W₀ in our tests."], "structure": {"cell": {"a": 12.336, "c": 11.718}, "sites": [["Al", "6b", 0, 0, 0], ["O", "36f", 0.0325, 0.1369, 0.0934], ["H", "36f", 0.0055, 0.1962, 0.4123], ["H", "36f", 0.0717, 0.1791, 0.6429], ["Br", "18e", 0.728, 0, 0.25]], "relaxed_in": "r²SCAN+rVV10", "starting_structure": "a guess, made by putting other elements into another crystal's structure, and relaxing or resizing it with learned potentials"}, "values": {"sites": {"Al": {"Vzz_1e21_V_per_m2": 0.086, "asymmetry": 0.0, "isotope": "27Al", "quadrupole_coupling_size_MHz": 0.304, "highest_NQR_line_MHz": 0.091}, "O": {"Vzz_1e21_V_per_m2": -14.9, "asymmetry": 0.51, "isotope": "17O", "quadrupole_coupling_size_MHz": 9.25, "highest_NQR_line_MHz": 2.65}, "H1": {"Vzz_1e21_V_per_m2": 3.24, "asymmetry": 0.16, "isotope": "2H", "quadrupole_coupling_size_MHz": 0.224, "highest_NQR_line_MHz": 0.177}, "H2": {"Vzz_1e21_V_per_m2": 3.17, "asymmetry": 0.16, "isotope": "2H", "quadrupole_coupling_size_MHz": 0.219, "highest_NQR_line_MHz": 0.173}, "Br": {"Vzz_1e21_V_per_m2": -9.73, "asymmetry": 0.5, "Vzz_axis": "at 70° to the line to its nearest atom, an H", "isotope": "79Br", "quadrupole_coupling_size_MHz": 72.6, "highest_NQR_line_MHz": 37.8}}}, "ground_state": {"method": "r²SCAN+rVV10", "program": "dft", "energy_above_hull_meV_per_atom": 0, "magnetic_order": "none"}, "notes_on_the_results": {"notes": ["By Löwdin's projections, Br's p orbital along the axis of Vzz holds 1.93 electrons, and the two across it 1.83 each on average. These counts move charge from anions to cations, so they compare only between sites with like neighbours, and to about 0.03 electron. In our tests an imbalance of under 0.2 electron followed the gradient poorly."]}, "run_times": {"this_property": ["r²SCAN+rVV10 single point with electric field gradients (44 atoms, 100 k-points): 11 s on 16 vCPUs (Intel Xeon).", "r²SCAN+rVV10 single point (44 atoms, 100 k-points): 16 s on 16 vCPUs (Intel Xeon).", "Together these used 7.2 vCPU-minutes."]}}